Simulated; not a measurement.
{"formula": "Ca2Au4Zn3Ge", "space_group": "P-4m2", "property": "Mössbauer parameters", "of": {"nucleus": "197Au"}, "method": {"name": "r²SCAN", "program": "dft", "known_error": "Those of linear gold(I) were 11 to 38% too small, and those of square-planar gold(III) up to 1.9 mm/s off, most of all where the measured one is near zero."}, "notes": ["Spin–orbit coupling is left out, which can move the gradients at and beside Au. In our tests it moved some heavy elements' by next to nothing, and Bi's in Bi₂Se₃ by over half.", "The line was fitted to shifts from −1.47 to +2.45 mm/s, so one outside that range may be further off."], "structure": {"cell": {"a": 4.394, "c": 10.45}, "sites": [["Ca", "2g", 0, 0.5, 0.2517], ["Au", "1a", 0, 0, 0], ["Au", "1b", 0.5, 0.5, 0], ["Au", "2g", 0, 0.5, 0.6328], ["Zn", "1c", 0.5, 0.5, 0.5], ["Zn", "2g", 0, 0.5, 0.8711], ["Ge", "1d", 0, 0, 0.5]], "relaxed_in": "r²SCAN", "starting_structure": "a calculated one from the Alexandria database"}, "values": {"sites": {"Au1": {"isomer_shift_mm_per_s": null, "quadrupole_splitting_mm_per_s": 1.46, "Vzz_1e21_V_per_m2": 13.8, "asymmetry": 0, "Vzz_axis": "along c"}, "Au2": {"isomer_shift_mm_per_s": null, "quadrupole_splitting_mm_per_s": 1.34, "Vzz_1e21_V_per_m2": 12.6, "asymmetry": 0, "Vzz_axis": "along c"}, "Au3": {"isomer_shift_mm_per_s": null, "quadrupole_splitting_mm_per_s": 1.47, "Vzz_1e21_V_per_m2": 13.5, "asymmetry": 0.41, "Vzz_axis": "at right angles to c"}}}, "ground_state": {"method": "r²SCAN", "program": "dft", "energy_above_hull_meV_per_atom": 62, "magnetic_order": "none"}, "notes_on_the_results": {"notes": ["The parameters are for atoms at rest. Velocities are for the γ ray of 77.3 keV. The splitting has the sign of eQVzz, for the ground level's tabulated quadrupole moment Q of +547 mb (Stone, IAEA, INDC(NDS)-0833, 2021). A site's number counts its element's sites in the structure's order.", "At Au1 the isomer shift comes out as +4.05 mm/s.", "At Au2 the isomer shift comes out as +3.96 mm/s.", "At Au3 the isomer shift comes out as +4.71 mm/s.", "By Löwdin's projections in the DFT code, Au1's d orbitals hold 9.78 electrons, and dxy + dx²−y² − (dxz + dyz)/2 − dz² is 0.00, with z along the axis of Vzz; Au2's d orbitals hold 9.78 electrons, and dxy + dx²−y² − (dxz + dyz)/2 − dz² is 0.00, with z along the axis of Vzz; Au3's d orbitals hold 9.66 electrons, and dxy + dx²−y² − (dxz + dyz)/2 − dz² is −0.01, with z along the axis of Vzz. These counts move charge from anions to cations, so they compare only between sites with like neighbours, and to about 0.03 electron. A positive imbalance makes Vzz more positive, but uneven p orbitals, which aren't counted, often outweigh it.", "The isomer shift is against a source in Pt, from the density at the nucleus by a straight line that is fitted to the measured shifts of 12 sites. It misses those by nearly a fifth of their range, so the shift isn't given as a value."]}, "run_times": {"this_property": ["r²SCAN single point with electric field gradients (10 atoms, 1,960 k-points): 2.0 min on 4 vCPUs (Intel Xeon).", "r²SCAN single point with electric field gradients on a coarser k-mesh as a check (10 atoms, 968 k-points): 60 s on 4 vCPUs (Intel Xeon).", "r²SCAN single point (10 atoms, 432 k-points): 72 s on 4 vCPUs (Intel Xeon).", "Together these used 17 vCPU-minutes."]}}